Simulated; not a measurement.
{"formula": "Ba2Ca3Ag2", "space_group": "C2/m", "property": "electric field gradients and quadrupole couplings", "method": {"name": "r²SCAN", "program": "dft", "known_error": "In our tests on 74 crystals, none a known magnet or with a U, 83 quadrupole couplings lay typically 10% from the measured ones, but small ones can be far off, and in four salts with nearly degenerate d orbitals Fe's Mössbauer splittings were mostly 1.6 to 3 times too large."}, "notes": ["The gradients are for atoms at rest. Vzz is the tensor's principal value of largest size. A coupling is the size of eQVzz/h, for the isotope's tabulated quadrupole moment Q (Stone, IAEA, INDC(NDS)-0833, 2021). A site's number counts its element's sites in the structure's order.", "The gradients are those of the magnetic state, whose order, uneven filling of the orbitals or slight distortion can give a site a gradient or an asymmetry that the structure's symmetry forbids. Where it makes a site's atoms differ, the largest is given. An NQR line leaves out the hyperfine field of that order, which would split it."], "caution": "Some of these results are doubtful; see the notes after them.", "values": {"sites": {"Ba": {"Vzz_1e21_V_per_m2": -5.07, "asymmetry": 0.8, "Vzz_axis": "at 42° to its shortest bond (to Ag)", "isotope": "137Ba", "quadrupole_coupling_size_MHz": 28.9, "highest_NQR_line_MHz": 16.0}, "Ca1": {"Vzz_1e21_V_per_m2": 1.71, "asymmetry": 0.5, "isotope": "43Ca", "quadrupole_coupling_size_MHz": 1.69, "highest_NQR_line_MHz": 0.352}, "Ca2": {"Vzz_1e21_V_per_m2": 1.27, "asymmetry": 0.62, "isotope": "43Ca", "quadrupole_coupling_size_MHz": 1.25, "highest_NQR_line_MHz": 0.257}, "Ag": {"Vzz_1e21_V_per_m2": -3.49, "asymmetry": 0.59}}}, "structure": {"cell": {"a": 13.357, "b": 4.487, "c": 10.159, "beta": 116.75}, "sites": [["Ba", "4i", 0.345, 0, 0.208], ["Ca", "2a", 0, 0, 0], ["Ca", "4i", 0.1272, 0, 0.4317], ["Ag", "4i", 0.3471, 0, 0.7666]], "relaxed_in": "r²SCAN", "starting_structure": "a calculated one from the Alexandria database"}, "ground_state": {"method": "r²SCAN", "program": "dft", "energy_above_hull_meV_per_atom": 31, "magnetic_order": "ferromagnetic", "kind_of_order_is_decided_in_this_method": false}, "notes_on_the_results": {"notes": ["At Ca1, Ca2 and Ag, a coarser mesh of k-points may change the gradient by up to a quarter, or by 0.04 × 10²¹ V/m² where it is small.", "Where the asymmetry is near 1, Vzz's sign and axis say little.", "The remaining notes are on the crystal's structure and ground state.", "The magnetic order is undecided, since a rougher run with opposed spins, which are slight within the atomic spheres, ended near or below parallel spins and wasn't followed up. DFT often gives a metal weak moments that the real one lacks, so this one's may not be real."]}, "run_times": {"this_property": ["r²SCAN single point with electric field gradients (7 atoms, 1,470 k-points, spin-polarised): 9.1 min on 32 vCPUs (AMD EPYC).", "r²SCAN single point with electric field gradients (7 atoms, 735 k-points, spin-polarised): 9.2 min on 16 vCPUs (AMD EPYC).", "Together these used 7.3 vCPU-hours."]}}